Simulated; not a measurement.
{"formula": "YbIn2Se4", "space_group": "Cccm", "property": "effective masses", "method": {"name": "r²SCAN+rVV10 without spin–orbit coupling or phonons, as the bare bands' conductivity masses, averaged over each edge's carriers at 300 K", "program": "The DFT code and BoltzTraP2 26.3.1", "known_error": "Our tests don't cover masses that fail their checks, or that are from a gap under 0.1 eV."}, "notes": ["Values are capped at 50 mₑ. A heavier mass is only rough, and the interpolation's noise can make it far too light.", "The remaining notes are on the crystal's structure and ground state.", "r²SCAN binds trivalent Yb too weakly, by about 0.6 eV for each Yb atom beyond its usual error, and divalent YbCl₂ by 0.4, in our tests against measurement.", "r²SCAN puts ytterbium's filled 4f states too high, so the real gap may be much wider than r²SCAN's."], "caution": "Some of these results are doubtful; see the notes after them.", "values": {"electron_mass_mₑ": null, "hole_mass_mₑ": null}, "structure": {"cell": {"a": 6.792, "b": 10.431, "c": 10.553}, "sites": [["Yb", "4a", 0, 0, 0.25], ["In", "8l", 0.0049, 0.2808, 0], ["Se", "8k", 0.25, 0.25, 0.1889], ["Se", "8l", 0.2114, 0.936, 0]], "relaxed_in": "r²SCAN+rVV10", "starting_structure": "a calculated one from the Materials Project"}, "ground_state": {"method": "r²SCAN+rVV10", "program": "dft", "energy_above_hull_meV_per_atom": 40, "magnetic_order": "none"}, "notes_on_the_results": {"notes": ["Carrier masses, by BoltzTraP2 on the DFT code's bands in r²SCAN+rVV10 without spin–orbit coupling, whose gap is 0.06 eV. They are averaged over the carriers in all of a band edge's valleys at 300 K, with one relaxation time. Below, k is in the reciprocal axes of the conventional cell. The figures in these notes are only a guide, and aren't given as values.", "Electrons, whose edge lies at a point near k = (0.5, 0, 0): 0.24 mₑ along a, 0.93 along c and 2.46 along b, with a harmonic mean of 0.53. Their density-of-states mass, with all bands and valleys, is 1.26 mₑ. At the edge's own wavevector, the next band lies 1.06 eV higher. Among the states within 0.1 eV of the edge, that vertical distance falls to about 0.62 eV.", "Holes, whose edge lies at a point near k = (0.5, 0, 0): 140 mₑ along c, 190 along b and 280 along a, with a harmonic mean of 190. Their density-of-states mass, with all bands and valleys, is 65 mₑ. At the edge's own wavevector, the next band lies 0.04 eV lower. Among the states within 0.1 eV of the edge, that vertical distance falls to zero.", "With a gap under 0.1 eV the masses are unsure, since a slight error in the levels could close it, or change a light mass greatly.", "A check of the slopes at some points suggests that the interpolation makes the holes about 10% too heavy.", "r²SCAN+rVV10 puts ytterbium's filled 4f states too high, so the holes here may be theirs where a real crystal's aren't."]}, "run_times": {"this_property": ["r²SCAN+rVV10 single point with band energies, 6 runs (14 atoms, 144 k-points): from 32 s (bands at 32 k-points) to 84 s (bands at 320 k-points) on 16 vCPUs (AMD EPYC), summing to 5.8 min.", "BoltzTraP2, band interpolation and Boltzmann transport (14 atoms, 16 bands, 696 irreducible k-points): 24 s on 4 vCPUs (AMD EPYC).", "Together these used 95 vCPU-minutes."]}}